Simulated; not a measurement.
{"formula": "Bi2InCrO6", "space_group": "P2_1/c", "property": "phonon spectrum", "method": {"name": "harmonic phonons by finite displacements in r²SCAN+U", "program": "Our DFT code for the forces and phonopy 4.13 for the interpolation, with our own scripts for the force constants and sums", "known_error": "In our tests of r²SCAN, 11 of 136 crystals with a measured structure had an imaginary mode, and in 7 crystals whose lowest mode was at 20i to 73i cm⁻¹, VASP's lay within 9 cm⁻¹ of it."}, "notes": ["The force constants are from frozen waves at 8 distinct wavevectors, on a superlattice that is at least 10 Å across.", "The LO–TO splitting is from Born charges and ε∞ found by perturbation theory in our DFT code with PBEsol+U, on the crystal as relaxed in PBEsol+U, with a U of 2.8 eV on Cr, so the longitudinal modes and the highest frequency are less sure than the rest.", "The zone's boundary is listed only where a wave doubles the cell.", "The dispersion's lines are in the reciprocal axes of the conventional cell, and run from Γ up to the wave that doubles the primitive cell. A point with * is interpolated, which is least sure for the lowest branches, and can make a real mode imaginary. At ζ = 0 the longitudinal modes have their shift for that direction.", "A negative frequency is an imaginary one.", "Wavevectors q are in the reciprocal axes of the conventional cell.", "The vibrations are calculated without spin–orbit coupling, which can shift them with such heavy atoms.", "The remaining notes are on the crystal's structure and ground state.", "In our tests on oxides, the gap in r²SCAN with a U missed measured ones by 0.5 eV on average, and was about as often too wide as too narrow.", "With spin–orbit coupling a gap in r²SCAN+U is usually too narrow, so it needn't be nearer the real one than the gap without.", "r²SCAN+U can choose the wrong magnetic order, or give one to a crystal that really has none."], "caution": "Some of these results are doubtful; see the notes after them.", "structure": {"cell": {"a": 5.473, "b": 5.841, "c": 9.632, "beta": 124.46}, "sites": [["Bi", "4e", 0.2348, 0.0469, 0.7448], ["In", "2a", 0, 0, 0], ["Cr", "2d", 0.5, 0, 0.5], ["O", "4e", 0.1452, 0.1785, 0.4554], ["O", "4e", 0.2692, 0.7047, 0.4443], ["O", "4e", 0.3722, 0.0371, 0.2605]], "relaxed_in": "r²SCAN+U (U = 1 eV on Cr)", "starting_structure": "a calculated one from the Alexandria database"}, "values": {"has_imaginary_modes": true, "most_imaginary_frequency_cm-1": -27, "most_imaginary_at": "q = (1/2, 0, 0)", "highest_frequency_cm-1": 615, "optical_frequencies_at_gamma_cm-1": [52, 59, 63, 78, 80, 82, 84, 108, 111, 123, 124, 126, 129, 150, 156, 190, 202, 203, 213, 214, 215, 220, 244, 249, 251, 272, 274, 288, 296, 301, 308, 328, 330, 335, 339, 351, 383, 384, 390, 394, 404, 415, 447, 453, 455, 465, 468, 470, 479, 488, 494, 513, 524, 528, 577, 590, 613], "frequencies_at_zone_boundary_cm-1": {"q = (1/2, 0, 0)": [-27, 46, 55, 70, 70, 74, 76, 80, 82, 91, 92, 101, 123, 156, 162, 164, 166, 170, 175, 181, 185, 194, 207, 212, 216, 226, 234, 252, 263, 266, 272, 275, 294, 311, 313, 324, 330, 347, 376, 378, 385, 392, 396, 417, 425, 426, 444, 453, 479, 482, 492, 499, 502, 504, 519, 532, 587, 605, 607, 612], "q = (0, 1/2, 0)": [42, 42, 63, 63, 70, 70, 74, 74, 89, 89, 102, 102, 134, 134, 157, 157, 174, 174, 181, 181, 192, 192, 200, 200, 215, 215, 251, 251, 260, 260, 281, 281, 316, 316, 320, 320, 361, 361, 378, 378, 397, 397, 403, 403, 428, 428, 458, 458, 469, 469, 488, 488, 505, 505, 516, 516, 597, 597, 603, 603], "q = (0, 1/2, 1/2)": [43, 43, 54, 54, 73, 73, 82, 82, 85, 85, 104, 104, 153, 153, 154, 154, 169, 169, 180, 180, 192, 192, 197, 197, 220, 220, 244, 244, 266, 266, 284, 284, 308, 308, 328, 328, 369, 369, 370, 370, 392, 392, 400, 400, 432, 432, 452, 452, 468, 468, 485, 485, 498, 498, 513, 513, 604, 604, 607, 607], "q = (1/2, 1/2, 0)": [44, 44, 60, 60, 71, 71, 73, 73, 87, 87, 107, 107, 134, 134, 152, 152, 156, 156, 173, 173, 180, 180, 198, 198, 218, 218, 243, 243, 267, 267, 284, 284, 299, 299, 326, 326, 366, 366, 378, 378, 382, 382, 401, 401, 446, 446, 453, 453, 482, 482, 489, 489, 503, 503, 514, 514, 592, 592, 604, 604], "q = (1/2, 0, 1/2)": [46, 46, 61, 61, 68, 68, 75, 75, 87, 87, 107, 107, 122, 122, 135, 135, 172, 172, 176, 176, 195, 195, 204, 204, 223, 223, 242, 242, 271, 271, 277, 277, 314, 314, 317, 317, 349, 349, 371, 371, 388, 388, 406, 406, 420, 420, 457, 457, 480, 480, 493, 493, 515, 515, 525, 525, 582, 582, 612, 612], "q = (0, 0, 1/2)": [47, 47, 55, 55, 60, 60, 82, 82, 100, 100, 105, 105, 124, 124, 136, 136, 166, 166, 198, 198, 212, 212, 222, 222, 241, 241, 250, 250, 264, 264, 285, 285, 300, 300, 322, 322, 356, 356, 376, 376, 389, 389, 408, 408, 447, 447, 458, 458, 468, 468, 475, 475, 494, 494, 516, 516, 590, 590, 607, 607], "q = (1/2, 1/2, 1/2)": [47, 47, 55, 55, 69, 69, 72, 72, 76, 76, 125, 125, 140, 140, 144, 144, 156, 156, 160, 160, 196, 196, 201, 201, 227, 227, 240, 240, 257, 257, 283, 283, 309, 309, 339, 339, 346, 346, 376, 376, 382, 382, 402, 402, 447, 447, 451, 451, 476, 476, 486, 486, 514, 514, 530, 530, 574, 574, 604, 604]}, "dispersion_cm-1": {"(ζ, 0, 0)": {"ζ = 0": [0, 0, 0, 52, 63, 78, 80, 81, 84, 85, 108, 111, 123, 124, 129, 148, 156, 158, 196, 202, 213, 214, 215, 218, 244, 249, 251, 258, 272, 274, 292, 296, 301, 308, 330, 334, 335, 339, 351, 383, 384, 394, 404, 415, 447, 453, 455, 465, 468, 470, 479, 484, 488, 494, 515, 528, 577, 578, 590, 613], "ζ = 1/4*": [37, 39, 53, 54, 73, 74, 81, 85, 89, 91, 94, 101, 111, 133, 144, 152, 158, 163, 178, 187, 199, 208, 212, 214, 231, 237, 243, 253, 265, 267, 286, 289, 305, 315, 318, 320, 330, 351, 367, 383, 390, 393, 401, 409, 431, 434, 455, 456, 474, 482, 492, 493, 496, 503, 510, 525, 585, 589, 601, 613], "ζ = 1/2": [-27, 46, 55, 70, 70, 74, 76, 80, 82, 91, 92, 101, 123, 156, 162, 164, 166, 170, 175, 181, 185, 194, 207, 212, 216, 226, 234, 252, 263, 266, 272, 275, 294, 311, 313, 324, 330, 347, 376, 378, 385, 392, 396, 417, 425, 426, 444, 453, 479, 482, 492, 499, 502, 504, 519, 532, 587, 605, 607, 612]}, "(0, ζ, 0)": {"ζ = 0": [0, 0, 0, 52, 59, 63, 78, 80, 82, 85, 108, 111, 124, 126, 128, 150, 152, 165, 190, 203, 205, 213, 215, 220, 241, 249, 251, 268, 272, 280, 288, 296, 301, 308, 328, 335, 339, 351, 383, 384, 385, 390, 394, 408, 415, 447, 453, 455, 465, 468, 470, 488, 493, 513, 519, 524, 577, 590, 593, 613], "ζ = 1/4*": [33, 36, 39, 64, 72, 75, 75, 78, 81, 85, 101, 103, 113, 139, 146, 158, 161, 163, 184, 192, 195, 203, 209, 215, 218, 239, 250, 256, 273, 274, 285, 290, 305, 313, 321, 323, 355, 355, 380, 381, 389, 395, 402, 407, 425, 437, 445, 460, 468, 469, 479, 491, 497, 511, 518, 518, 586, 595, 595, 611], "ζ = 1/2": [42, 42, 63, 63, 70, 70, 74, 74, 89, 89, 102, 102, 134, 134, 157, 157, 174, 174, 181, 181, 192, 192, 200, 200, 215, 215, 251, 251, 260, 260, 281, 281, 316, 316, 320, 320, 361, 361, 378, 378, 397, 397, 403, 403, 428, 428, 458, 458, 469, 469, 488, 488, 505, 505, 516, 516, 597, 597, 603, 603]}, "(0, 0, ζ)": {"ζ = 0": [0, 0, 0, 52, 63, 78, 80, 82, 84, 108, 111, 123, 124, 126, 129, 150, 154, 156, 191, 202, 213, 214, 215, 220, 244, 249, 251, 260, 272, 274, 293, 296, 301, 308, 330, 335, 337, 339, 351, 383, 390, 394, 404, 415, 437, 447, 455, 461, 465, 468, 474, 479, 488, 494, 524, 528, 577, 580, 590, 613], "ζ = 1/4*": [29, 30, 46, 57, 60, 71, 73, 86, 92, 99, 105, 115, 125, 129, 130, 146, 160, 162, 192, 202, 212, 214, 216, 223, 242, 250, 251, 252, 265, 267, 294, 294, 298, 301, 322, 325, 348, 353, 362, 384, 385, 395, 406, 410, 444, 447, 454, 462, 464, 472, 476, 479, 481, 498, 521, 521, 584, 584, 596, 612], "ζ = 1/2": [47, 47, 55, 55, 60, 60, 82, 82, 100, 100, 105, 105, 124, 124, 136, 136, 166, 166, 198, 198, 212, 212, 222, 222, 241, 241, 250, 250, 264, 264, 285, 285, 300, 300, 322, 322, 356, 356, 376, 376, 389, 389, 408, 408, 447, 447, 458, 458, 468, 468, 475, 475, 494, 494, 516, 516, 590, 590, 607, 607]}}, "density_of_states": {"bin_width_cm-1": 40, "percent_of_modes": [1, 11, 8, 7, 9, 7, 7, 7, 5, 8, 4, 8, 9, 1, 4, 3], "percent_imaginary": "<0.1"}, "mean_frequency_cm-1": null, "zero_point_energy_meV_per_atom": null, "vibrational_entropy_J_per_K_mol_atoms": null, "isochoric_heat_capacity_J_per_K_mol_atoms": null}, "ground_state": {"method": "r²SCAN+U", "program": "our DFT code", "energy_above_hull_meV_per_atom": 45, "magnetic_order": "ferromagnetic", "kind_of_order_is_decided_in_this_method": false}, "notes_on_the_results": {"notes": ["There are imaginary modes at 1 of the 8 wavevectors that were calculated. The lowest calculated mode is 27i cm⁻¹ at q = (1/2, 0, 0). It has 76% of its kinetic energy on Bi and 22% on O. O moves furthest. So the crystal would distort at 0 K, unless zero-point motion prevents it. Heat can make such a structure stable, which harmonic phonons can't show.", "The optical frequencies at Γ are without the shift of the longitudinal modes, which takes none above the highest.", "The sums over the modes don't count as values, since they need every mode to be real. With every imaginary mode taken as a real one of the same size, the sums over the zone give a mean frequency of 290 cm⁻¹, a zero-point energy of 54.0 meV per atom, and at 298 K an entropy of 24.5 and a heat capacity of 20.6 J/(K·mol of atoms). The lowest gap in the spectrum runs from 532 to 574 cm⁻¹.", "The forces are those of its calculated ferromagnetic order at 0 K.", "The remaining notes are on the crystal's structure and ground state.", "The magnetic order is undecided, since the lowest states are too close to rank with confidence.", "The gap depends on the order: in r²SCAN+U and on the same k-points, another state, with opposed spins and no net moment, has a gap that is 0.30 eV wider."]}, "run_times": {"this_property": ["Our DFT code, r²SCAN+U single point, 145 runs (spin-polarised): from 23 s (20 atoms, 96 k-points) to 5.7 min (40 atoms, 48 k-points) on 16 vCPUs, summing to 4.5 h.", "Our DFT code, PBEsol+U single point (20 atoms, 36 k-points, spin-polarised): 16 s on 4 vCPUs (AMD EPYC).", "Our DFT code, PBEsol+U single point (20 atoms, 150 k-points, spin-polarised): 11 s on 16 vCPUs (AMD EPYC).", "Our DFT code, PBEsol+U relaxation (20 atoms, 36 k-points, spin-polarised, 8 steps): 10 s on 16 vCPUs (AMD EPYC).", "Our DFT code, PBEsol+U single point with band energies, 2 runs (20 atoms, 150 k-points, spin-polarised): 16 s (bands at 92 k-points) and 16 s (bands at 5 k-points) on 16 vCPUs (AMD EPYC).", "Our DFT code, PBEsol+U DFPT permittivity and Born charges with their ground state (20 atoms, 96 k-points, further k-points of its own for the field's response, spin-polarised): 3.0 min on 16 vCPUs (Intel Xeon).", "phonopy, phonon spectrum and thermal properties from given force constants (20 atoms): 5 s on 4 vCPUs (AMD EPYC).", "phonopy, phonon density of states from given force constants (20 atoms): 2 s on 4 vCPUs (AMD EPYC).", "phonopy, phonon dispersion from given force constants (20 atoms): 2 s on 4 vCPUs (AMD EPYC).", "Together these used 74 vCPU-hours."]}}